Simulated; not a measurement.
{"formula": "LaTa3O9", "space_group": "P2_1/m", "property": "point defect", "of": {"defect": "O vacancy", "site": ["O", "2e", 0.0785, 0.25, 0.9875]}, "method": {"name": "HSE06 supercell at one k-point, with the atoms held where r²SCAN left them after a search in PBEsol, and corrected for its size", "program": "VASP 6.6.1, with our DFT code for the band gap and the permittivities, and pydefect 0.10.1 for the correction", "known_error": "Seven anion vacancies' levels were 0.5 eV from measured ones on average."}, "notes": ["A shallow level's depth isn't the hybrid's own, since the model takes its mass and permittivity from the study in r²SCAN. In such a compound of Ta, HSE06's gap may be too wide as well as too narrow, and the levels' depths err with it.", "The remaining notes are on the crystal's structure and ground state.", "In a wide-gap oxide of Ti, V, Nb, Ta, Mo or W, the gap in r²SCAN is typically 0 to 15% below the measured edge of absorption, by our tests."], "caution": "Some of these results are doubtful; see the notes after them.", "values": {"host_band_gap_eV": 4.65, "stable_charges": [2, 1, 0], "further_charges_may_be_stable": true, "transition_levels": [{"charges": "+2/+1", "above_valence_band_eV": 4.65, "below_conduction_band_eV": 0.0, "kind": "shallow donor"}, {"charges": "+1/0", "above_valence_band_eV": 4.65, "below_conduction_band_eV": 0.0, "kind": "shallow donor"}]}, "structure": {"cell": {"a": 5.489, "b": 7.6, "c": 8.212, "beta": 92.32}, "sites": [["La", "2e", 0.0332, 0.25, 0.4348], ["Ta", "2a", 0, 0, 0], ["Ta", "4f", 0.4751, 0.0068, 0.6999], ["O", "2e", 0.0785, 0.25, 0.9875], ["O", "2e", 0.3637, 0.25, 0.6641], ["O", "2e", 0.449, 0.25, 0.3121], ["O", "4f", 0.1595, 0.5504, 0.7888], ["O", "4f", 0.27, 0.535, 0.4682], ["O", "4f", 0.3126, 0.5449, 0.1237]], "relaxed_in": "r²SCAN", "starting_structure": "a calculated one from the Alexandria database"}, "ground_state": {"method": "r²SCAN", "program": "our DFT code", "energy_above_hull_meV_per_atom": 0, "magnetic_order": "none"}, "notes_on_the_results": {"notes": ["By its imaginary polar vibration the perfect crystal would distort at 0 K, and these numbers are for the undistorted form.", "Charges from +2 to 0 were calculated, in a supercell of 104 atoms whose images lie 11.2 Å apart. There, at one mean-value k-point, away from Γ, VASP relaxed seven defect structures with PBEsol, and then, with r²SCAN, the best at each charge that the defect held. A relaxation stops, often at its first step in the second functional, once it is predicted to gain under 4 meV more in the first or 8 meV in the second, and that gain is counted. One that runs out of steps may have up to 50 meV left. The size correction (after Kumagai and Oba) uses a static permittivity taken as 30 to over 200 by axis. In our DFT code's perturbation theory with r²SCAN a polar vibration is imaginary, at 63i cm⁻¹, so the crystal has no static permittivity of its own, and that vibration is taken as real and very soft. Of three sites it is on the one that is lowest at a charge of +2, by 1.42 and 1.79 eV in PBEsol. Its other charges were started only there, and on another site its levels may differ. Of the six sites that O has, only three were calculated.", "VASP then ran HSE06 on two of the defect's structures and on the perfect cell, with the atoms held. Those are the states that were stable in r²SCAN or might become so, and the hybrid hasn't tested any other charge. The valence-band top is the perfect cell's highest level, moved by r²SCAN's step from its k-point to the true top, and the gap of 4.7 eV is HSE06's by our DFT code. These values leave out spin–orbit coupling, which narrows the ground state's gap by 0.04 eV.", "As the Fermi level rises through the gap, the defect's charge goes from +2 to +1, then 0. (+2/+1) is shallow: no deeper state of its electron was found, and a hydrogen-like model with a calculated band mass of 0.82 free-electron masses binds it by under 0.01 eV. (+1/0) is shallow: no deeper state of its electron was found, and a hydrogen-like model with a calculated band mass of 0.82 free-electron masses binds it by under 0.01 eV. No negative state was found to be stable in the gap.", "Counting from the valence-band top, the study from r²SCAN's energies, in the same gap, has (+2/+1) shallow, under 0.01 eV from the conduction-band bottom by a hydrogen-like model; (+1/0) shallow, under 0.01 eV from the conduction-band bottom by a hydrogen-like model.", "At a charge of +2, its 2 nearest Ta (at first 1.95 Å away) move about 0.35 Å outwards.", "In HSE06 some of the charge is in a band at a charge of +1, so that state is left out.", "No run was made at a negative charge, since the search stops where PBEsol shows no level of the defect's own for more electrons, so such a state isn't ruled out.", "These further numbers aren't settled. A state at a charge of +1 isn't counted, since some of the charge is in a band. If it is counted, then by HSE06's own states, at +2 and +1, (+2/+1) lies 0.05 eV inside the conduction band. The energy of so spread an electron depends on the cell. At its one k-point, the perfect crystal's lowest empty level lies 0.11 eV above the conduction-band bottom, and the electron gains up to 0.10 eV by exchange with itself."]}, "run_times": {"this_property": ["Our DFT code, HSE06 single point with band energies (26 atoms, 16 k-points, bands at 3 k-points): 1.9 min on 16 vCPUs (AMD EPYC).", "Our DFT code, r²SCAN single point with band energies (26 atoms, 54 k-points, bands at 4 k-points): 9 s on 16 vCPUs (AMD EPYC).", "Our DFT code, r²SCAN DFPT Γ-point phonons, permittivity and Born charges with their ground state (26 atoms, 24 k-points, further k-points of its own for the field's response): 81 s on 16 vCPUs (AMD EPYC).", "pydefect, finite-size charge corrections, 11 runs: 2 to 6 s each on 4 vCPUs, summing to 34 s.", "Its runs, timed or not, include those on the perfect crystal, and the semilocal search for the defect's structures."]}}